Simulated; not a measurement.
{"formula": "ScHfGe4", "space_group": "Amm2", "property": "plasma frequency and Fermi velocity", "method": {"name": "r²SCAN", "program": "The DFT code and BoltzTraP2 26.3.1", "known_error": "In our tests on 28 metals, its plasma frequencies missed the measured ones by 13% in the median and were mostly too high, most of all in the magnets Fe and FeSn, at 1.7 and 2.6 times the measured."}, "notes": ["BoltzTraP2 interpolated the bands from 791 irreducible k-points. The sums over the Fermi surface are at 300 K, without spin–orbit coupling. The plasma frequency is Drude's, unscreened. All electrons are taken to have one mean free path λ, which isn't calculated. Correlations that make electrons heavier are left out."], "structure": {"cell": {"a": 3.752, "b": 3.814, "c": 15.151}, "sites": [["Sc", "2a", 0, 0, 0], ["Hf", "2b", 0.5, 0, 0.2111], ["Ge", "2a", 0, 0, 0.3553], ["Ge", "2a", 0, 0, 0.6626], ["Ge", "2b", 0.5, 0, 0.5495], ["Ge", "2b", 0.5, 0, 0.8534]], "relaxed_in": "r²SCAN", "starting_structure": "a calculated one from the Materials Project"}, "values": {"plasma_frequency_eV": 4.39, "rms_fermi_velocity_1e5_m_per_s": 7.19, "resistivity_times_mean_free_path_1e-16_ohm_m2": 19.7, "lowest_plasma_frequency_eV": 2.89, "highest_plasma_frequency_eV": 5.2, "resistivity_times_mean_free_path_along_best_axis_1e-16_ohm_m2": 14.8, "resistivity_times_mean_free_path_along_worst_axis_1e-16_ohm_m2": 38.1}, "ground_state": {"method": "r²SCAN", "program": "dft", "energy_above_hull_meV_per_atom": 0, "magnetic_order": "none"}, "notes_on_the_results": {"notes": ["The plasma frequency is 5.20 eV along b, 4.74 along a and 2.89 along c, with a root mean square of 4.39. On their own k-mesh, these sums have 0.26 states per eV and atom at the Fermi level.", "The resistivity times λ is 14.8 × 10⁻¹⁶ Ω m² along b, 17.1 along a and 38.1 along c, with a harmonic mean of 19.7."]}, "run_times": {"this_property": ["r²SCAN single point with band energies (6 atoms, 448 k-points, bands at 132 k-points): 28 s on 4 vCPUs (AMD EPYC).", "r²SCAN single point with band energies, 4 runs (6 atoms, 448 k-points): from 8 s (bands at 308 k-points) to 23 s (bands at 791 k-points) on 16 vCPUs (AMD EPYC), summing to 53 s.", "BoltzTraP2, band interpolation and Boltzmann transport, 3 runs (6 atoms, 4 bands): from 7 s (308 irreducible k-points) to 9 s (791 irreducible k-points) on 4 vCPUs (Intel Xeon), summing to 24 s.", "Together these used 18 vCPU-minutes."]}}